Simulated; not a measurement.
{"capacitor": "A film of wurtzite Al₀.₆₇Sc₀.₃₃N (0001), 8 cation planes thick, at +1% strain, between Ti-ended TiN(111) electrodes", "model": "It's a periodic stack at 0 K, which starts as one domain with abrupt, coherent interfaces, though the search may move their outermost anions. One slab of the electrode joins the film's top to the next image's bottom, which shorts the capacitor. The cell's area is 28.2 Å², each plane has 3 of the film's cations, and the electrodes are strained onto it. The alloy is one ordered arrangement, with the same composition in every layer, and its rarer cations in zigzag chains of neighbours across the film, so its gap can differ from a random alloy's. The strain is biaxial, and counted from the stress-free polar bulk. Below, the bulk is a crystal that is held at the film's lattice in the plane, and relaxed across it. Unless a change is named, the film starts stoichiometric, in whole bilayers. Polarisation is counted from the flat, layered form's, so it points to the metal-polar face.", "method": "Plane-wave PAW DFT in VASP 6.6.1 at 520 eV, with 5 irreducible k-points, Gaussian smearing of 0.15 eV and no spin. For each face the learned potential PET-MAD proposed structures, from a basin-hopping search of the registry and the outermost atoms' places, at one orientation of the electrode. Where it found several low ones, they were ranked by three DFT steps each, in a film of 6 cation planes whose middle was held as in the bulk. The whole stack's atoms and its third cell vector were then relaxed in r²SCAN+rVV10, with PET-MAD proposing the steps. Every other method is a single point on that structure. A barrier is the distance from the Fermi level to the film's band edge, extrapolated to its outermost cations along the straight line of the electrostatic potential at its middle's atoms, whose slope is the field. In a polar (001) fluorite that line is fitted with a tail from each face, which falls to 31% a plane, so its field is the one that the middle would have without the faces' distortions. r²SCAN+rVV10's edges are those of a crystal that repeats the film's middle, on a Γ-centred mesh and without spin–orbit coupling. Each other method's edges are those, moved by its difference from r²SCAN+rVV10 in the bulk. r²SCAN+rVV10, PBEsol, LDA and RPBE, whose gaps are too small, are each self-consistent in the whole stack, as is TASK, whose gap is wider. The values with HSE06's edges keep r²SCAN+rVV10's potential and Fermi level in the stack. The polarisation is the Berry phase of the crystal that repeats the middle, and the displacement field adds the electrons' response to the film's field, by PBEsol's optical permittivity. A layer's offset is null where it lacks a fifth or more of the bulk's anions. A contact is a pair within 1.2 times the sum of its covalent radii, and isn't a bond where anions lie between two metals.", "known_errors": "These ideal interfaces miss our marks against measured ones, which are rough, oxidised and full of defects. Our 52 barriers with HSE06's edges are a mean of 0.6 eV (28%) off, counting three that we couldn't calculate as wholly wrong, and their changes between electrodes 0.47 eV (94%), with 71% of signs right. In GaN the Fermi level always came out too near the valence band, by up to 1.2 eV. In our own tests, HSE06 in the whole stack differed from its edges alone by a mean of 0.15 eV, and by up to 0.7 (25%). An electrode twice as thick moved two stacks' barriers by up to 0.07 eV (3%), and Quantum ESPRESSO matched VASP's PBEsol barriers to a mean of 0.01 eV (under 1%). The barriers' changes on switching also miss our mark. Eight are a mean of 0.7 eV (130%) from measured ones, which is worse than guessing no change. SrRuO₃'s screening length on BaTiO₃ is 2.1 and 3.4 times two measured ones. An electrode twice as thick moved two stacks' changes by 0.05 eV (14 and 10%). Faces of nearly the same energy can have very different barriers, and the search can miss a lower one. Between HfO₂, Hf₀.₅Zr₀.₅O₂ and ZrO₂ on one electrode, beyond the usual shift between those films, 30% of the barriers differed by over 0.25 eV (14% of their mean), and the worst by 2.5 eV, which can reverse the change on switching. So such a difference may come from the face that was found, and not from the film or electrode.", "numerical_checks": "The relaxation took 5 DFT points, and left a largest force of 0.018 eV/Å. A single point with spin ended with no moment over 0.05 µB. A finer k-mesh moves PBEsol's barriers by up to 0.005 eV (0.2% of its gap), and the voltage across the film from 0.938 to 0.935 V (by 0%).", "the_film's_bulk": {"lattice": "held at the film's in the plane", "atoms_in_its_cell": 12, "that_cell's_r²SCAN+rVV10_edges_A": [5.693, 5.714, 4.899], "angles_deg": [90.0, 90.0, 119.9], "gaps_eV": {"r²SCAN+rVV10": 3.0, "PBEsol": 2.53, "LDA": 2.48, "RPBE": 2.67, "TASK": 3.65, "HSE06": 3.88}, "the_polar_phase's_r²SCAN+rVV10_polarisation_across_the_film_uC_per_cm2": 98.9, "its_PBEsol_optical_permittivity": 5.75}, "the_electrodes": {"crystal": "rock-salt TiN", "face": "Ti-ended TiN(111)", "r²SCAN+rVV10_bulk_a_b_c_A": [4.222, 4.222, 4.222], "principal_strains_to_fit_the_film_percent": [-4.2, -4.7], "atomic_planes": 7, "atoms_in_its_first_plane": {"Ti": 4}}, "on_switching": {"about": "The downward state is the upward one inverted. Each polarity has its own lowest interfaces, so these include any change in their bonding or registry, which a real electrode may not follow. The effective screening length is ε₀ times the barrier's change over the displacement field's, and is negative where that bonding outweighs the imperfect screening.", "either_electrode": {"electron_barrier_with_the_polarisation_pointing_away_less_towards_it_eV": {"r²SCAN+rVV10": -1.04, "PBEsol": -0.94, "LDA": -0.91, "RPBE": -0.97, "TASK": -1.14, "the_methods_agree_in_sign": "yes", "PBEsol_on_a_finer_k-mesh": -0.94}, "r²SCAN+rVV10_effective_screening_length_A": -0.042}}, "polarised_upwards": {"outcome": "It stays polar, with 108% of the bulk's polarisation across its middle.", "between_the_outermost_cation_planes_A": 17.28, "barriers_at_the_bottom_and_top_eV": {"HSE06's edges on r²SCAN+rVV10's line-up": {"for_electrons": [0.94, 1.98], "for_holes": [3.22, 2.18]}, "r²SCAN+rVV10": {"for_electrons": [0.61, 1.66], "for_holes": [2.68, 1.64]}, "PBEsol": {"for_electrons": [0.45, 1.39], "for_holes": [2.37, 1.43]}, "LDA": {"for_electrons": [0.42, 1.33], "for_holes": [2.34, 1.44]}, "RPBE": {"for_electrons": [0.53, 1.5], "for_holes": [2.43, 1.46]}, "TASK": {"for_electrons": [0.84, 1.99], "for_holes": [3.09, 1.95]}, "PBEsol_on_a_finer_k-mesh": {"for_electrons": [0.45, 1.38], "for_holes": [2.37, 1.43]}}, "upward_field_in_the_film_MV_per_cm": {"r²SCAN+rVV10": 6.0, "PBEsol": 5.4, "LDA": 5.2, "RPBE": 5.6, "TASK": 6.6}, "r²SCAN+rVV10_in_the_middle": {"upward_polarisation_of_its_structure_at_no_field_uC_per_cm2": 106.4, "upward_displacement_field_uC_per_cm2": 109.5, "strain_across_the_film_percent": 0.9}, "r²SCAN+rVV10_cation_planes_from_the_bottom": {"height_A": [0.0, 2.45, 4.91, 7.39, 9.86, 12.33, 14.8, 17.28], "cations'_offset_above_their_layer's_anions_A": [0.61, 0.5, 0.5, 0.51, 0.51, 0.51, 0.5, 0.53], "that_offset_in_the_bulk_A": [0.47, 0.47, 0.47, 0.47, 0.47, 0.47, 0.47, 0.47], "states_at_the_Fermi_level_per_eV_and_cation": [0.056, 0.0077, 0.00075, 0.0001, 0.00024, 0.00097, 0.0063, 0.02], "cations'_mean_Bader_charge_e": [2.14, 2.23, 2.23, 2.23, 2.23, 2.23, 2.23, 1.74]}, "r²SCAN+rVV10_interfaces": {"bottom": {"outermost_cations_to_the_electrode's_first_plane_A": 2.44, "that_plane's_buckling_A": 0.09, "outermost_non-metals'_heights_beyond_those_cations_A": {"N": [0.18, 0.81, 0.84]}, "contacts_from_the_film_to_the_electrode": [{"pair": "N–Ti", "per_nm2": 24.8, "shortest_and_mean_A": [2.22, 2.31]}, {"pair": "Al–Ti", "per_nm2": 14.2, "shortest_and_mean_A": [2.62, 2.86]}, {"pair": "Sc–Ti", "per_nm2": 14.2, "shortest_and_mean_A": [2.68, 3.18]}], "Bader_charge_of_the_electrode's_nearer_half_e_per_nm2": 5.78, "outermost_non-metals'_mean_Bader_charges_e": {"N": -2.18}, "search": "PET-MAD relaxed 192 structures, and DFT tried 2. In J/m² over the chosen one they had 0.00, 0.41 in r²SCAN+rVV10, roughly, and 0.00, 0.30 on PET-MAD."}, "top": {"outermost_cations_to_the_electrode's_first_plane_A": 2.59, "that_plane's_buckling_A": 0.21, "outermost_non-metals'_heights_beyond_those_cations_A": {"N": [-0.55, -0.55, -0.49]}, "contacts_from_the_film_to_the_electrode": [{"pair": "Sc–Ti", "per_nm2": 24.8, "shortest_and_mean_A": [2.78, 3.7]}, {"pair": "Al–Ti", "per_nm2": 21.3, "shortest_and_mean_A": [3.0, 3.02]}], "Bader_charge_of_the_electrode's_nearer_half_e_per_nm2": 0.2, "outermost_non-metals'_mean_Bader_charges_e": {"N": -2.23}, "search": "PET-MAD relaxed 192 structures, and DFT tried 4. In J/m² over the chosen one they had 0.00, 0.49, 0.52, 0.51 in r²SCAN+rVV10, roughly, and 0.00, 0.08, 0.11, 0.14 on PET-MAD."}}, "r²SCAN+rVV10_structure": {"formula": "N36Sc8Al16Ti16", "cell_A": [[5.693, 0.0, 0.0], [-2.846, 4.954, 0.0], [0.171, 0.022, 29.722]], "atoms_x_y_z_A": "Ti 0.35 0.81 -4.86; Ti 1.76 3.28 -4.86; Ti -1.08 3.30 -4.86; Ti 3.19 0.80 -4.86; N 4.61 1.64 -3.67; N 3.19 4.14 -3.64; N 1.79 1.63 -3.62; N 0.33 4.10 -3.62; Ti 1.76 4.95 -2.47; Ti 3.21 2.53 -2.46; Ti 0.34 2.43 -2.46; Ti -1.07 4.94 -2.38; N 1.74 3.16 -0.84; N 4.59 1.80 -0.81; N 1.99 0.00 -0.18; Al -0.03 3.28 -0.01; Al 2.82 1.68 -0.01; Sc 5.60 0.01 0.01; N 0.14 3.10 1.84; N 2.98 1.86 1.84; N 5.54 0.00 2.16; Sc 2.00 0.00 2.32; Al -0.95 1.71 2.51; Al 1.90 3.25 2.51; N -1.03 1.82 4.37; N 1.82 3.14 4.37; N 2.09 0.00 4.49; Sc 5.66 0.00 4.81; Al 0.03 3.27 4.96; Al 2.87 1.69 4.96; N 0.10 3.16 6.83; N 2.94 1.80 6.83; N 5.56 0.00 6.97; Sc 1.97 0.00 7.34; Al -0.95 1.69 7.41; Al 1.90 3.27 7.41; N -1.02 1.80 9.29; N 1.82 3.16 9.29; N 2.05 0.00 9.48; Sc 5.64 0.00 9.82; Al 0.03 3.26 9.88; Al 2.87 1.70 9.88; N 0.10 3.16 11.75; N 2.95 1.80 11.75; N 5.56 0.00 11.97; Sc 1.99 0.00 12.28; Al -0.96 1.71 12.36; Al 1.89 3.25 12.36; N -1.04 1.82 14.23; N 1.81 3.14 14.23; N 2.07 0.00 14.44; Sc 5.63 0.00 14.70; Al 0.03 3.25 14.85; Al 2.87 1.71 14.85; N 0.10 3.13 16.73; N 2.95 1.84 16.73; N 5.49 0.01 16.79; Sc 1.93 0.00 17.24; Al -0.95 1.67 17.30; Al 1.90 3.29 17.30; Ti 1.97 4.95 19.80; Ti 3.34 2.46 19.84; Ti 0.50 2.50 19.84; Ti -0.90 4.95 20.02; N 1.94 3.31 21.05; N 3.39 0.83 21.06; N -0.92 3.29 21.06; N 0.51 0.85 21.06; Ti -0.91 1.66 22.29; Ti 1.94 1.67 22.29; Ti 0.52 4.13 22.30; Ti -2.34 4.14 22.30; N 1.94 0.01 23.57; N 0.52 2.48 23.58; N 4.79 0.00 23.59; N 3.36 2.48 23.59"}}, "run_times": ["r²SCAN+rVV10 relaxation of the film's bulk crystal in VASP, 2 runs (12 atoms): 1,127 to 1,844 s each on 32 vCPUs (AMD EPYC).", "r²SCAN+rVV10, PBEsol, LDA, RPBE, TASK band edges of the film's bulk crystal in VASP (12 atoms): 74 s on 32 vCPUs (AMD EPYC).", "HSE06 band edges of the film's bulk crystal in VASP (12 atoms): 976 s on 32 vCPUs (Intel Xeon).", "r²SCAN+rVV10 Berry phases and PBEsol optical permittivity of the film's bulk crystal in VASP (12 atoms): 548 s on 32 vCPUs (AMD EPYC).", "r²SCAN+rVV10 relaxation of an electrode's bulk crystal in VASP (8 atoms): 752 s on 16 vCPUs (AMD EPYC).", "search for an interface's structure with the learned potential PET-MAD, 2 runs (52 atoms): 163 to 220 s each on 32 vCPUs (AMD EPYC, Intel Xeon).", "first relaxation of a capacitor with the learned potential PET-MAD, 6 runs (64 to 76 atoms): 12 to 23 s each on 8 vCPUs (AMD EPYC, Intel Xeon).", "r²SCAN+rVV10 relaxation of a capacitor in VASP, with steps from PET-MAD, 6 runs (64 to 76 atoms): 825 to 1,379 s each on 32 vCPUs (AMD EPYC, Intel Xeon).", "r²SCAN+rVV10 single point of a capacitor in VASP, with Bader charges by critic2 (76 atoms): 468 s on 32 vCPUs (Intel Xeon).", "PBEsol, LDA, RPBE single points of a capacitor in VASP (76 atoms): 506 s on 32 vCPUs (AMD EPYC).", "PBEsol single point of a capacitor in VASP (76 atoms): 407 s on 32 vCPUs (AMD EPYC).", "r²SCAN+rVV10 single point of a capacitor with spin in VASP (76 atoms): 1,227 s on 32 vCPUs (AMD EPYC).", "TASK single point of a capacitor in VASP (76 atoms): 369 s on 32 vCPUs (AMD EPYC).", "r²SCAN+rVV10 band edges and Berry phase of a crystal that repeats the film's middle in VASP (12 atoms): 99 s on 32 vCPUs (Intel Xeon)."]}